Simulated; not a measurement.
{"film": "amorphous In–Ga–Zn oxide (In:Ga:Zn = 2:1:2)", "defect": "an oxygen vacancy", "method": "Plane-wave PAW DFT in VASP 6.6.1, with the potentials In_d, Ga_d_GW, Zn, O and H, at 450 eV, in a periodic amorphous cell of about 72 metal atoms, made self-consistent at the one k-point (¼, ¼, ¼). Each run begins with a rough one in PBEsol, which in a charged cell gives a BRMIX warning, as it starts from neutral atoms. Every run is a single point at a structure that r²SCAN relaxed in our DFT code, in a cell that a learned potential had quenched. A defect's structure is a minimum from a search about one site. It needn't be the lowest there, nor its charge the stable one. The cell has one defect for about 100 O, and a uniform background cancels any charge. Its O are matched to the perfect film's by the least movement, which also names any vacant site, and a distance from the defect is from the nearest of that site and its H. r²SCAN and LAK are meta-GGAs, and HSE06 is a screened hybrid. A shift is a core electron's binding energy, as XPS sees it, less its element's mean in the perfect cell. An initial-state shift has no hole, and is that of the depth of r²SCAN's 1s level, for the metals too. A shift with the hole comes from the cost in total energy of taking an electron from one atom's O 1s, In 3d, Ga 2p or Zn 2p shell and out of the cell, while the valence electrons relax, without spin, and the atoms and the other core electrons are held. That cost less the 1s level's depth is set against its mean over eight O, or two atoms of that metal, drawn at random from the perfect cell, and the difference is added to the initial-state shift. A defect's cell is aligned with the perfect one on the levels of the half of the atoms that lie furthest from the defect. The atoms described are any hydroxyl's O, the nearest metal to any H on metal and, where electrons are trapped, the nearby metal or pair of metals whose spheres gain most s electrons in r²SCAN. Beside an H, those must also match the metals that hold the electrons in our DFT code. If that leaves no O or no metal, the most changed one is added, which is that within 4 Å whose 1s level the defect moves most, up or down. In, Ga and Zn count as bonded to O within 2.65, 2.35 and 2.5 Å, and to H within 2.45, 2.2 and 2.25, and H to O within 1.3.", "film's_making": "The film is modelled by 7 cubic, periodic and stoichiometric cells of 161 atoms, with no surface and no hydrogen of their own. A learned potential cooled each from a melt, at 10 K/ps from 1,900 to 700 K, at no pressure. 1 more of this film's cells was dropped for beginning to crystallise. r²SCAN relaxed the cells to zero pressure, though a cube keeps a shear stress of about 1 GPa, and aged them: it put a vacancy (neutral, and +2) or a proton at each O, or a hydride beside each metal atom, relaxed, undid that and relaxed again, and kept any form that was over 0.04 eV lower with no O–O or metal–metal bond. A wider search can still find lower ones. A sputtered or ALD film isn't made so, and its structure may differ.", "known_errors": "An initial-state shift can have the wrong sign beside a defect: in our first 450 or so defects, r²SCAN's hole added 0.4 to 1.0 eV at a hydroxyl, and took 0.3 to 1.0 eV from a metal with trapped electrons, 0.2 ± 0.1 from a hydride's metal and 0.1 ± 0.2 from an O beside a vacancy. Beside a charged defect that was alone, with no free carriers, the shifts would be roughly 0.2 eV higher for each positive charge and lower for each negative one, which can be 100% of them, and that isn't added. The few drawn atoms leave the zero of the shifts with a hole unsure by about 0.04 eV, or 8% of a shift of 0.5 eV. In five defects' cells, a cutoff of 600 eV or four k-points moved r²SCAN's shifts by at most 0.01 eV, or 2% of their mean size. Between gases, such shifts were within about 5% of those of PySCF with all electrons, though each metal had only two or three gases. No larger cell was tried, and no second code has repeated a film.", "lab_check": "Against hydroxyls' measured O 1s shifts in eight crystalline hydroxides and oxyhydroxides, r²SCAN's were 14% (0.16 eV) off on average, mostly too small, which passes our bar of 25%. LAK's and HSE06's were 12% off. In amorphous InGaZnO₄, ZnGa₂O₄ and ZnAl₂O₄, seven separations of O 1s from a metal's line, less the same in that metal's own oxide, were 92% (0.23 eV) off in r²SCAN, which misses that bar, though the sources themselves scatter by 0.1 to 0.3 eV. The shifts of metal–metal bonds in GaSe and InSe had the right sign and were 33% too small, but are too few for a test. No shift at a vacancy or a hydride was checked.", "series": "XPS shifts: oxygen vacancies in amorphous In–Ga–Zn oxide (In:Ga:Zn = 2:1:2)", "cell": {"name": "cell 4, site 117", "atoms_with_no_defect": "In28 Ga14 Zn28 O91", "side_Å": 12.72, "film's_density_g/cm³": 6.03}, "charge": "0", "metals_about_the_vacant_site_in_the_perfect_film": "In2Zn2", "atoms_within_4_Å_of_the_defect_or_described_below,_by_their_numbers_in_this_cell,_xyz_in_Å": "the vacant site: 0.00 0.00 0.00; In 18: -0.20 1.07 -1.68; In 26: 1.31 -1.25 -1.18; O 153: 2.06 -1.08 0.77; Zn 49: 1.19 0.05 2.29; Zn 47: -2.12 -0.87 2.02; O 144: 0.01 -1.03 -2.93; O 111: -0.29 -0.81 3.03; O 155: 2.73 0.58 -1.53; O 87: -2.85 -0.37 -1.79; O 109: 0.29 -3.24 -1.16; O 149: -2.54 -2.23 0.70; O 154: -2.67 0.94 2.07; O 90: -0.72 3.48 0.21; O 79: 2.68 1.19 2.27; In 4: 3.71 0.40 0.31; Zn 61: -1.58 -3.51 -0.38; O 81: -1.79 2.18 -2.68; O 115: 0.92 2.28 -3.06", "about_this_form": ["In r²SCAN this form's highest filled level lies over the conduction edge or within 0.3 eV of it, so in a larger cell the band may take its electrons."], "atoms": [{"line": "O 1s of atom 87", "is": "the most changed O within 4 Å", "neighbours_(and_how_many_O_each_metal_has)": "Ga at 1.83 Å (4 O), Ga at 1.86 Å (5 O), Zn at 2.11 Å (5 O)", "from_the_defect_Å": 3.39, "in_the_perfect_film": "Ga at 1.84 Å (4 O), Ga at 1.88 Å (5 O), In at 2.38 Å (5 O)", "moved_from_there_Å": 0.36, "initial-state_shift_in_r²SCAN_eV": -0.4, "of_which_the_change_from_the_perfect_film_eV": -0.41, "shift_with_the_hole_eV": {"r²SCAN": -0.13, "LAK": -0.12, "HSE06": -0.16}}, {"line": "In 3d of atom 18", "is": "a metal with a share of the trapped electrons", "neighbours": "O at 2.15, 2.18 and 2.46 Å; nearest metal In at 2.81 Å", "from_the_defect_Å": 2.0, "in_the_perfect_film": "O at 2.11, 2.11, 2.13, 2.14 and 2.38 Å; nearest metal In at 3.03 Å", "moved_from_there_Å": 0.33, "s_electrons_gained_in_r²SCAN": 0.26, "initial-state_shift_in_r²SCAN_eV": 0.2, "of_which_the_change_from_the_perfect_film_eV": -0.07, "shift_with_the_hole_eV": {"r²SCAN": -0.55, "LAK": -0.53, "HSE06": -0.67}}], "other_atoms_within_4_Å": {"columns": "the atom (and its neighbours), its distance from the defect in Å, its initial-state shift in r²SCAN, and the change in that from the perfect film, in eV", "rows": ["In 26 (5 O, was 6 O) 2.16 0.10 0.27", "O 153 (In3Zn) 2.45 0.24 0.15", "Zn 49 (3 O, was 4 O) 2.58 0.79 0.74", "Zn 47 (4 O) 3.06 0.06 0.20", "O 144 (In3Ga) 3.11 -0.11 -0.17", "O 111 (In2Zn2) 3.14 0.35 0.29", "O 155 (In3Zn) 3.19 -0.43 -0.02", "O 109 (In2GaZn) 3.45 0.25 -0.11", "O 149 (Zn4, was Zn3) 3.45 -0.15 -0.25", "O 154 (InGaZn) 3.50 -0.01 0.18", "O 90 (InZn2) 3.56 -0.03 0.08", "O 79 (InZn3) 3.71 0.14 0.32", "In 4 (6 O) 3.74 0.16 0.17", "Zn 61 (5 O) 3.87 0.16 -0.09", "O 81 (In2GaZn) 3.89 0.06 -0.18", "O 115 (In2Zn) 3.93 -0.51 0.03"]}, "initial-state_shifts_in_r²SCAN_of_the_cell's_90_O": {"mean_change_from_the_perfect_film_of_the_12_within_4_Å_eV": -0.01, "greatest_eV": {"here": 0.9, "at_the_same_sites_in_the_perfect_film": 0.84}, "number_over_+0.8_eV": {"here": 2, "at_the_same_sites_in_the_perfect_film": 3}}, "mean_seconds_for_one_hole_on_16_vCPUs,_with_the_last_two_starting_from_r²SCAN's_orbitals": {"the start in PBEsol": 202, "r²SCAN": 349, "LAK": 512, "HSE06": 2652}, "run_times": ["r²SCAN ground state, with core levels and field gradients, in VASP, 2 runs (160 to 161 atoms): 590 to 863 s each on 16 vCPUs (AMD EPYC, Intel Xeon).", "single points with a core hole in r²SCAN, then LAK, then HSE06, in VASP, 2 runs (160 atoms): 3,232 to 4,201 s each on 16 vCPUs (AMD EPYC).", "LAK ground state, with core levels and field gradients, in VASP (160 atoms): 642 s on 16 vCPUs (Intel Xeon).", "HSE06 ground state, with core levels and field gradients, in VASP (160 atoms): 2,983 s on 16 vCPUs (AMD EPYC)."]}